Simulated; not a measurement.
{"series": "Mo(CH2CHCH2)Cp(CO)2* → Mo(cyclo[CCHCHCHCH])(CH2CHCH2)(CO)2* + H* (Cp is cyclopentadienyl, C5H5) on Mo(110)", "what_changes": "the layer that covers the face", "about": "These values are gathered from the members' own records, and the series may have further members that aren't given here. A pair of members is compared in the methods that have both. The methods disagree on it if two put it in opposite orders, each by more than any stated margin, and it's otherwise too close to tell if one is within that margin. Signs are counted likewise. A percentage is null where the mean size is within the margin. Agreement between methods doesn't show that they're right.", "quantities": [{"quantity": "the top above the free molecule, in eV", "methods_and_checks": ["Plane-wave PAW DFT. rev-vdW-DF2 made the structures and vibrations, from starts that learned potentials proposed, and r²SCAN+rVV10, optB88-vdW and RPBE are single points on those structures. optB88-vdW is close kin to rev-vdW-DF2, so their agreement shows little. RPBE has no dispersion, so it binds large fragments too weakly, to the slab and to each other. A star marks what is adsorbed. Energies are electronic, with no zero-point energy unless they say so. PET-MAD ran with D3 dispersion. A covered cell keeps its whole layer, and no barrier to getting through that is counted. Against 15 barriers of small molecules on Ru, Rh, Ir and NiAl, derived from measurements (three are those of functionals that match molecular beams, one of them RPBE), the mean absolute error was 0.41 eV (46% of the mean size) in rev-vdW-DF2, 0.50 (55%) in r²SCAN+rVV10, 0.35 (39%) in optB88-vdW and 0.16 (18%) in RPBE. On average rev-vdW-DF2 put the 7 from the gas 0.56 eV (77%) too low, the 5 splittings on the surface 0.29 eV (31%) too low and the 3 recombinations 0.28 eV (22%) too high. In rev-vdW-DF2, 29 differences between them of over 0.2 eV (0.87 on average) were 58% off, and 86% had the right sign. So rev-vdW-DF2 missed our pass mark (0.2 eV and 25%, with differences under 50% off and 85% right in sign). RPBE met it. Trends between faces are barely tested. No measured case had a halogen, a precursor or a large ligand, or was on Mo or a silicide. That check is of clean faces. Among spectators only two values were checked, water's binding among O on Ru and CO's barrier to burning among O on Rh (with 0.44 of a layer, against the measured 0.5), and the mean absolute error was 0.18 eV (20% of the mean size) in rev-vdW-DF2, 0.33 (37%) in r²SCAN+rVV10, 0.18 (21%) in optB88-vdW and 0.27 (30%) in RPBE. These are too few for a pass."], "members": [{"member": "none", "rev-vdW-DF2": -4.22, "r²SCAN+rVV10": -4.65, "optB88-vdW": -3.81, "RPBE": -1.05}, {"member": "(Cp)*, 2 in the cell, or 1.1 a nm² (Cp is cyclopentadienyl, C5H5)", "note": "Its own record lists doubts.", "rev-vdW-DF2": -4.3, "r²SCAN+rVV10": -4.75, "optB88-vdW": -3.9, "RPBE": -0.95}, {"member": "(Cp)*, 3 in the cell, or 1.7 a nm² (Cp is cyclopentadienyl, C5H5)", "note": "Its own record lists doubts.", "rev-vdW-DF2": -3.92, "r²SCAN+rVV10": -4.45, "optB88-vdW": -3.48, "RPBE": 0.0}, {"member": "CH2CHCH2*, 3 in the cell, or 1.7 a nm²", "note": "Its own record lists doubts.", "rev-vdW-DF2": -3.66, "r²SCAN+rVV10": -4.11, "optB88-vdW": -3.31, "RPBE": -0.29}, {"member": "CH2CHCH2*, 5 in the cell, or 2.9 a nm²", "note": "Its own record lists doubts. ", "rev-vdW-DF2": -1.38, "r²SCAN+rVV10": -1.64, "optB88-vdW": -1.36, "RPBE": 2.24}, {"member": "H*, 8 in the cell, or 4.6 a nm²", "note": "Its own record lists doubts.", "rev-vdW-DF2": -4.04, "r²SCAN+rVV10": -4.6, "optB88-vdW": -3.61, "RPBE": -0.76}, {"member": "NH*, 8 in the cell, or 4.6 a nm²", "note": "Its own record lists doubts.", "rev-vdW-DF2": -3.27, "r²SCAN+rVV10": -3.64, "optB88-vdW": -2.85, "RPBE": 0.09}, {"member": "O*, 8 in the cell, or 4.6 a nm²", "note": "Its own record lists doubts.", "rev-vdW-DF2": -3.31, "r²SCAN+rVV10": -3.86, "optB88-vdW": -2.81, "RPBE": 0.22}, {"member": "CO*, 16 in the cell, or 9.1 a nm²", "note": "Its own record lists doubts.", "rev-vdW-DF2": -0.73, "r²SCAN+rVV10": -1.13, "optB88-vdW": -0.3, "RPBE": 3.9}, {"member": "NH*, 16 in the cell, or 9.1 a nm²", "note": "Its own record lists doubts. ", "rev-vdW-DF2": -0.59, "r²SCAN+rVV10": -0.98, "optB88-vdW": -0.14, "RPBE": 3.41}, {"member": "H*, 20 in the cell, or 11.4 a nm²", "note": "Its own record lists doubts.", "rev-vdW-DF2": -1.6, "r²SCAN+rVV10": -1.93, "optB88-vdW": -1.2, "RPBE": 1.68}, {"member": "O*, 20 in the cell, or 11.4 a nm²", "note": "Its own record lists doubts. ", "rev-vdW-DF2": 0.3, "r²SCAN+rVV10": -0.08, "optB88-vdW": 0.48, "RPBE": 3.67}], "agreement": {"margin": 0.05, "all methods but RPBE": {"on_each_member's_sign": {"agree": 11, "disagree": 1}, "on_each_pair's_order": {"agree": 63, "disagree": 1, "too_close_to_tell": 2}}, "all methods": {"on_each_member's_sign": {"agree": 4, "disagree": 7, "too_close_to_tell": 1}, "on_each_pair's_order": {"agree": 59, "disagree": 6, "too_close_to_tell": 1}}, "r²SCAN+rVV10 against rev-vdW-DF2": {"on_each_member's_sign": {"agree": 11, "disagree": 1}, "on_each_pair's_order": {"agree": 64, "disagree": 0, "too_close_to_tell": 2}, "mean_difference": -0.425, "mean_absolute_difference_as_percent_of_the_mean_size": 16.3, "mean_absolute_difference_in_changes_between_members_as_percent_of_their_mean_size": 5.6}, "optB88-vdW against rev-vdW-DF2": {"on_each_member's_sign": {"agree": 12, "disagree": 0}, "on_each_pair's_order": {"agree": 64, "disagree": 1, "too_close_to_tell": 1}, "mean_difference": 0.369, "mean_absolute_difference_as_percent_of_the_mean_size": 14.1, "mean_absolute_difference_in_changes_between_members_as_percent_of_their_mean_size": 6.9}, "RPBE against rev-vdW-DF2": {"on_each_member's_sign": {"agree": 5, "disagree": 6, "too_close_to_tell": 1}, "on_each_pair's_order": {"agree": 61, "disagree": 4, "too_close_to_tell": 1}, "mean_difference": 3.57, "mean_absolute_difference_as_percent_of_the_mean_size": 136.9, "mean_absolute_difference_in_changes_between_members_as_percent_of_their_mean_size": 23.0}}}]}